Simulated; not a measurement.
{"formula": "Sr4MgV3O12", "space_group": "I4/mmm", "property": "relaxed structure and formation energy", "method": {"name": "r²SCAN+U (U = 1 eV on V)", "program": "dft", "known_error": "On oxides and halides with a U in our tests, it missed measured formation enthalpies by 0.03 eV per atom and volumes by 1% on average. Its competing phases and elements may have used any of our builds. Put on one zero, their energies agreed within 0.13 meV per atom in nine of ten, but about one magnetic run in fifty ended in another state."}, "notes": ["A learned potential took the relaxation's first steps, and DFT finished it. No distortion of lower symmetry was looked for, except any that an order of spins or orbitals brings, so the crystal may be unstable against one.", "The hull is built from a list of measured and predicted phases of these elements, in the same method. Most of those were relaxed by a learned potential and then loosely by DFT, which in a few left the potential's cell as it was.", "The energies of the metals with a U, and of O₂, F₂ and Cl₂, each have a shift that is fitted to measured formation enthalpies.", "A label such as V1 counts that element's sites, in the structure's order.", "The formation energy is relative to fcc Sr (ferromagnetic in r²SCAN, unlike the real metal; the moments lower that metal by about 8 meV per Sr atom), hcp Mg, V's fitted energy and O₂'s fitted energy.", "Our list of phases has no other structure of this formula, so none was compared.", "In our tests on six oxides and oxyhalides of Ti or V with one d electron, the gap in r²SCAN with a U was 0.1 to 0.7 eV too narrow in three, but about 0.8 too wide in the three whose measured gaps are only 0.1 to 0.2 eV.", "r²SCAN+U can choose the wrong magnetic order, or give one to a crystal that really has none.", "A U can give moments to a compound with one d electron that really has none, as it does the metal SrVO₃, and VO₂, whose ions really pair.", "With a U, an order of the d orbitals can distort a crystal far more than it really does."], "caution": "Some of these results are doubtful; see the notes after them.", "structure": {"cell": {"a": 7.755, "c": 7.68}, "sites": [["Sr", "8f", 0.25, 0.25, 0.25], ["Mg", "2a", 0, 0, 0], ["V", "2b", 0, 0, 0.5], ["V", "4c", 0, 0.5, 0], ["O", "4d", 0, 0.5, 0.25], ["O", "4e", 0, 0, 0.2652], ["O", "8i", 0.2643, 0, 0], ["O", "8j", 0.2424, 0.5, 0]], "relaxed_in": "r²SCAN+U (U = 1 eV on V)", "before_relaxation": {"source": "a calculated one from the Alexandria database", "space_group": "Im-3m", "cell": {"a": 7.827}, "sites": [["Sr", "8c", 0.25, 0.25, 0.25], ["Mg", "2a", 0, 0, 0], ["V", "6b", 0, 0.5, 0.5], ["O", "12d", 0.25, 0, 0.5], ["O", "12e", 0.2636, 0, 0]]}}, "values": {"formation_energy_eV_per_atom": -2.949, "energy_above_hull_meV_per_atom": 80, "band_gap_eV": 0.64, "density_g_per_cm3": 5.17, "volume_Å3_per_atom": 11.55, "magnetic_order": "antiferromagnetic", "kind_of_order_is_decided_in_this_method": false, "net_moment_μB_per_formula_unit": 0.0, "dimensions_of_bonding": 3, "is_polar": false, "nearest_neighbours_Å": {"V–O": 1.8, "Mg–O": 2.04, "Sr–O": 2.73}, "neighbours": {"Sr": "12 O (8 at 2.73 and 4 at 2.74 Å) [SrO₁₂ cuboctahedron]", "Mg": "6 O (2 at 2.04 and 4 at 2.05 Å) [MgO₆ octahedron]", "V1": "6 O (2 at 1.80 and 4 at 2.00 Å) [VO₆ octahedron, uneven bonds]", "V2": "6 O (2 at 1.83, 2 at 1.88 and 2 at 1.92 Å) [VO₆ octahedron]", "O1 and O4": "2 V at 1.88 to 2.00 Å (180° apart) and 4 Sr at 2.73 to 2.74 Å", "O2 and O3": "1 V at 1.80 to 1.83 Å, 1 Mg at 2.04 to 2.05 Å and 4 Sr at 2.73 to 2.74 Å"}, "shortest_distances_of_other_pairs_Å": {"Sr–Mg": 3.35, "Sr–V": 3.35, "Sr–Sr": 3.84, "Mg–V": 3.84, "V–V": 3.84}, "lowest_mixture_of_other_formulas": [{"formula": "Sr3V2O8", "space_group": "R-3m", "share_of_atoms": 0.765, "formation_energy_eV_per_atom": -3.057, "structure_is_from": "the Materials Project"}, {"formula": "Sr16V12O39", "space_group": "P1", "share_of_atoms": 0.099, "formation_energy_eV_per_atom": -2.97, "structure_is_from": "the Materials Project"}, {"formula": "MgO", "space_group": "Fm-3m", "share_of_atoms": 0.085, "formation_energy_eV_per_atom": -3.047, "structure_is_from": "the Materials Project"}, {"formula": "MgV2O4", "space_group": "I4_1/a", "share_of_atoms": 0.051, "formation_energy_eV_per_atom": -2.7, "structure_is_from": "the Materials Project"}], "energy_above_that_mixture_meV_per_atom": 80}, "notes_on_the_results": {"notes": ["The crystal's relaxation began in space group Im-3m with 20 atoms in the primitive cell, and didn't keep that symmetry.", "Through its 12 O, Sr shares faces with 6 Sr, 2 Mg and 6 V, and corners with 12 Sr. Through its 6 O, Mg shares faces with 8 Sr, and corners with 6 V. Through its 6 O, each V shares faces with 8 Sr, and corners with 2 Mg and 4 V (V–O–V 180°).", "The magnetic order is undecided, since the lowest states are too close to rank with confidence.", "The gap depends on the order: in r²SCAN+U and on the same k-points, another state, with a net moment of 1.0 μB per formula unit, has a gap that is 0.09 eV narrower.", "Occupations of the d shells' natural orbitals, out of 1 for each spin, with U = 1 eV on V: V1, majority 0.94, 0.37, 0.26 × 3 and minority 0.33, 0.26, 0.21 × 2, 0.13; V2, majority 0.39, 0.35, 0.31, 0.28 × 2 and minority 0.39, 0.35, 0.29, 0.28, 0.27.", "The electrons with a U may settle in several states, and this is the lowest that a search found in this cell. The orbitals with a U have less symmetry than the starting structure, and the atoms were free to follow.", "Whether the band gap is direct is left open, since the calculated cell, of 40 atoms, is nearly 8 copies of a smaller one, whose bands it folds together."]}, "run_times": {"relaxation_and_ground_state": ["The learned potential PET-OMat, first guess at the structure, which DFT may not use (20 atoms): 6 s on 4 vCPUs (Intel Xeon).", "r²SCAN+U single point, 2 runs (20 atoms, spin-polarised): 36 s (45 k-points) and 52 s (4×4×4 k-mesh) on 4 vCPUs (Intel Xeon).", "r²SCAN+U search for the lowest filling of the orbitals, 3 runs (spin-polarised, light settings): from 57 s (40 atoms, 9 k-points) to 5.7 min (20 atoms, 3×3×3 k-mesh) on 4 vCPUs (Intel Xeon), summing to 9.5 min.", "r²SCAN+U single point, 6 runs (20 atoms): from 13 s (5×5×5 k-mesh, light settings) to 26 s (128 k-points, spin-polarised, light settings) on 4 vCPUs (Intel Xeon), summing to 2.1 min.", "r²SCAN+U single point, 7 runs (spin-polarised): from 7 s (20 atoms, 192 k-points) to 87 s (40 atoms, 108 k-points) on 16 vCPUs, summing to 3.4 min.", "r²SCAN+U relaxation, 5 runs (20 atoms): from 14 s (5×5×5 k-mesh, spin-polarised, 8 steps) to 34 s (6×6×6 k-mesh, spin-polarised, 6 steps) on 16 vCPUs, summing to 1.7 min.", "r²SCAN+U single point with band energies, 3 runs (40 atoms, 108 k-points, spin-polarised): from 45 s (bands at 10 k-points) to 2.7 min (bands at 79 k-points) on 16 vCPUs, summing to 5.7 min.", "Together these used 3.7 vCPU-hours."]}}